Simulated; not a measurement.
{"formula": "BeCdSi2P4", "space_group": "I-4", "property": "Bader charges", "method": {"name": "r²SCAN, with Bader's analysis of the density", "program": "our DFT code", "known_error": "In our tests on over 100 crystals, our DFT code's and VASP's mean charges of an element differed by 0.01 e in the median, and by about 0.3 e at most, in perchlorates, where our DFT code's match a calculation with all the electrons."}, "notes": ["Sites are numbered by element in the order of the structure's list, and are given only where an element's atoms differ by 0.05 e or more.", "A Bader charge is not an oxidation state: in a salt it's usually smaller, and in an alloy it also counts how the atoms share the space.", "Our own script averages the atoms' charges, and gives any maximum of the density on a bond between two like atoms of a non-metal or metalloid to those atoms.", "The remaining notes are on the crystal's structure and ground state.", "The gap in r²SCAN is typically 20 to 30% too narrow, by our tests."], "structure": {"cell": {"a": 5.376, "c": 10.466}, "sites": [["Be", "2a", 0, 0, 0], ["Cd", "2c", 0, 0.5, 0.25], ["Si", "2b", 0, 0, 0.5], ["Si", "2d", 0, 0.5, 0.75], ["P", "8g", 0.2257, 0.2668, 0.8856]], "relaxed_in": "r²SCAN", "starting_structure": "a calculated one from the Open Quantum Materials Database"}, "values": {"mean_charges_e": {"Be": 1.61, "Cd": 0.59, "Si": 2.11, "P": -1.6}, "charges_of_unlike_sites_e": {"Si1": 2.06, "Si2": 2.16}, "mean_basin_volumes_Å3": {"Be": 2.5, "Cd": 19.7, "Si": 8.9, "P": 27.8}}, "ground_state": {"method": "r²SCAN", "program": "our DFT code", "energy_above_hull_meV_per_atom": 48, "magnetic_order": "none"}, "run_times": {"this_property": ["Our DFT code, r²SCAN single point with Bader charges (8 atoms, 245 k-points): 14 s on 4 vCPUs (AMD EPYC)."]}}